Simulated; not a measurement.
{"what": "The passage of one Bi atom through monolayer h-BN with a six-atom hole (one ring) whose 6 rim atoms each carry one H.", "series": ["Metals through monolayer h-BN with a six-atom hole (one ring) whose 6 rim atoms each carry one H (the metal changes)", "Bi through openings in monolayer h-BN (the opening changes)", "Bi through sheets with a six-atom hole (one ring) whose 6 rim atoms each carry one H (the sheet changes)"], "method": "Plane-wave PAW DFT in our DFT code, with a smooth cutoff about 510 eV, Gaussian smearing of 0.01 eV, a dipole correction and a search for lower electronic states at each minimum and top. Structures, and every value that names no other method, are from r²SCAN+rVV10 on Γ alone, at its own lattice constant. The values of HSE06+rVV10, rev-vdW-DF2, RPBE are single points at those structures, and not their own minima or saddles. HSE06's rVV10 has our DFT code's own fitted damping. RPBE has no dispersion. The periodic cell is neutral, with one guest, and the sheet free-standing, with no substrate, metal film or field. Energies are static, with no zero-point or thermal terms, and with collinear spin and no spin–orbit coupling.", "search": "The learned potential PET-MAD-S 1.6 proposed the structures: it dropped the atom on up to ten spots of each face (or of one, where they're alike) and put it at 16 random places in the sheet, all within 3.5 Å of the defect's middle, and relaxed 9 ways through, of which 3 had their minima relaxed in DFT. The minima and tops given here were then relaxed in r²SCAN+rVV10, with every atom free and the cell fixed, the tops by a climbing elastic band. The atom was also dropped into the widest channel in r²SCAN+rVV10 itself. The path is the lowest over all those hops, which may be joined through copies by symmetry. Hops that looked far lower than the highest weren't climbed. No path was tried on which the atom stays behind in place of one of the sheet's, so a lower route may exist.", "lab_check": "The barriers are unchecked, as we found no measured one for a metal's passage through a known opening. Against related measurements, mostly on supported sheets or bulk crystals, r²SCAN+rVV10 missed two of our marks. Taking a top under the free atom's energy plus 0.3 eV as passable, it gave 4 of 5 reported outcomes (3 of them inferred with DFT's help), but not the only one that was blocked, Au at bilayer silica. For K on graphene it gave a binding 46% (0.46 eV) stronger, and a height just over 7% lower, than those on graphite, against marks of 25% and 7%. It met our marks on 6 bond lengths in graphene's holes (1.2% off on average; 4 are EXAFS fits of N-doped carbon powders) and on adatoms' sites and magnetism (5 of 6 right, but not Co's site).", "known_errors": "The search can miss a lower path or minimum. A second one, with other random starts and twice the effort, moved 5 of 58 random cases' barriers by over 0.1 eV: one down by 0.4 eV (53%), and four up by 8 to 14%. Another learned potential led DFT to a barrier over 0.1 eV lower in 2 of 27 (by 4 to 5%), and to such a deeper minimum in 1 of 28 (by 7% of its binding). Cells about twice as large moved 10 barriers by 0.05 eV on average (1.5% of their mean, but 45% of the smallest), and their binding energies by up to 7%, though the cases that depend most on the k-mesh weren't among them. In 4 cases VASP, on the same structures, differed by up to 0.02 eV in the barrier (at most 8%) and up to 0.13 eV in the binding energy (29% of that one).", "definitions": "A minimum counts if the guest has pulled none of the sheet's atoms from its place and lies within 4.3 Å of the defect's axis, or else only where no other was found. A landing is the lowest such one that an atom dropped from that side relaxed into, which can lie within the sheet, or at which the proposed paths stopped at over 0.5 Å from the middle on that side, if the way from there has the same top. A barrier is the path's top over that landing, so it leaves out the energy to get away again afterwards. The binding energy is the free atom's and the empty sheet's, less that of the deepest minimum that counts, which needn't lie on the path. A height is over the sheet's middle plane, as that lies about the atom. The solid metal is rhombohedral Bi.", "empty_sheet": {"cell": "B33N33H6", "unstrained_lattice_constant_A": 2.499, "faces_are_alike": true, "widest_straight_channel_radius_to_the_nuclei_A": 1.73, "buckling_A": 0.03, "cell_moment_muB": {"r²SCAN+rVV10": 0.0, "HSE06+rVV10": 0.0, "rev-vdW-DF2": 0.0, "RPBE": 0.0}, "highest_filled_and_lowest_empty_level_from_the_upper_vacuum_eV": {"r²SCAN+rVV10": [-6.09, -1.19], "HSE06+rVV10": [-6.64, -1.07]}, "about": "This is the lowest form that was found from starts near the plain cut. One whose atoms have hopped to other sites could be lower.", "largest_move_as_the_opening_relaxed_A": 0.18}, "free_atom_moment_muB": {"r²SCAN+rVV10": 3.0, "HSE06+rVV10": 3.0, "rev-vdW-DF2": 3.0, "RPBE": 3.0}, "outcome": "In r²SCAN+rVV10 the cell's moment is 3 μB at the upper landing and 1 at the top, so the barrier assumes that the spin changes freely on the way.", "energies": {"barrier_from_above_eV": {"r²SCAN+rVV10": 2.12, "HSE06+rVV10": 2.05, "rev-vdW-DF2": 1.73, "RPBE": 1.95}, "binding_energy_eV": {"r²SCAN+rVV10": 0.22, "HSE06+rVV10": 0.22, "rev-vdW-DF2": 0.21, "RPBE": -0.11}, "top_over_the_free_atom_eV": {"r²SCAN+rVV10": 1.9, "HSE06+rVV10": 1.83, "rev-vdW-DF2": 1.52, "RPBE": 2.07}, "deepest_minimum_over_the_solid_metal_eV": {"r²SCAN+rVV10": 2.32}, "top_over_the_solid_metal_eV": {"r²SCAN+rVV10": 4.44}, "deepest_minimum_over_an_adatom_on_the_perfect_sheet_eV": {"r²SCAN+rVV10": -0.05, "HSE06+rVV10": -0.03, "rev-vdW-DF2": -0.03, "RPBE": -0.01}, "top_over_an_adatom_on_the_perfect_sheet_eV": {"r²SCAN+rVV10": 2.07, "HSE06+rVV10": 2.01, "rev-vdW-DF2": 1.7, "RPBE": 1.95}}, "agreement": {"barrier_from_above": "The 4 functionals span 0.39 eV (18% of r²SCAN+rVV10's value), and agree on the sign.", "binding_energy": "The 4 functionals span 0.33 eV (150% of r²SCAN+rVV10's value), and differ in sign.", "top_over_the_free_atom": "The 4 functionals span 0.55 eV (29% of r²SCAN+rVV10's value), and agree on the sign."}, "rates": {"about": "log₁₀ of the passages a second of an atom at the upper landing, by Arrhenius's law with an assumed, and not calculated, attempt frequency of 10¹³ per second. It leaves out getting away on the far side, and the atom's leaving by easier ways.", "at_100_C": {"r²SCAN+rVV10": -15.6, "HSE06+rVV10": -14.7, "rev-vdW-DF2": -10.4, "RPBE": -13.3, "spread_in_decades": 5.3}, "at_400_C": {"r²SCAN+rVV10": -2.9, "HSE06+rVV10": -2.3, "rev-vdW-DF2": 0.0, "RPBE": -1.6, "spread_in_decades": 2.9}}, "landing_from_above": {"height_A": 2.89, "nearest_neighbours_A": {"H": [3.48, 3.48, 3.48, 3.5, 3.5, 3.5], "N": [4.12, 4.12, 4.13], "B": [4.13, 4.13, 4.13]}, "guest_hirshfeld_moment_muB": 2.76, "guest_bader_charge_e": 0.05, "largest_move_of_a_sheet_atom_A": 0.19, "cell_moment_muB": {"r²SCAN+rVV10": 3.0, "HSE06+rVV10": 3.0, "rev-vdW-DF2": 3.0, "RPBE": 3.0}, "highest_filled_and_lowest_empty_level_from_the_upper_vacuum_eV": {"r²SCAN+rVV10": [-5.49, -2.91], "HSE06+rVV10": [-5.77, -2.96]}}, "top_of_the_path": {"height_A": -0.48, "nearest_neighbours_A": {"B": [2.4], "N": [2.41]}, "guest_hirshfeld_moment_muB": 0.82, "guest_bader_charge_e": 0.4, "largest_move_of_a_sheet_atom_A": 1.98, "cell_moment_muB": {"r²SCAN+rVV10": 1.0, "HSE06+rVV10": 1.0, "rev-vdW-DF2": 1.0, "RPBE": 1.0}, "highest_filled_and_lowest_empty_level_from_the_upper_vacuum_eV": {"r²SCAN+rVV10": [-4.43, -3.51], "HSE06+rVV10": [-4.85, -3.42]}, "energy_of_bending_the_sheet_alone_eV": 3.1}, "path": {"about": "From above to below, in r²SCAN+rVV10. Energies count from the landing from above, and the images' include the smearing's entropy.", "steps": [{"minimum_eV": 0.0, "height_A": 2.89, "nearest_neighbours_A": {"H": [3.48, 3.48, 3.48, 3.5, 3.5, 3.5], "N": [4.12, 4.12, 4.13], "B": [4.13, 4.13, 4.13]}}, {"hop": "climbed", "top_eV": 0.69, "images_height_A": [2.89, 2.9, 3.29, 2.48, 2.39], "images_eV": [0.0, 0.0, 0.04, 0.69, 0.68], "images_cell_moment_muB": [3.0, 3.0, 3.0, 1.0, 1.0]}, {"minimum_eV": 0.68, "height_A": 2.39, "nearest_neighbours_A": {"N": [2.46]}}, {"hop": "climbed", "top_eV": 2.12, "images_height_A": [2.39, 2.95, 2.64, 1.41, -0.48, -1.46, -1.13, -2.89, -2.39], "images_eV": [0.68, 0.01, 0.62, 1.63, 2.12, 1.79, 1.95, 0.09, 0.68], "images_cell_moment_muB": [1.0, 3.0, 3.0, 1.0, 1.0, 1.0, 1.0, 3.0, 1.0], "its_dips_relaxed": [{"minimum_eV": 0.0, "height_A": 2.89, "nearest_neighbours_A": {"H": [3.47, 3.48, 3.48, 3.49, 3.5, 3.52], "N": [4.09, 4.12], "B": [4.09, 4.14, 4.17]}}, {"minimum_eV": 1.72, "height_A": -1.46, "nearest_neighbours_A": {"N": [2.38], "B": [2.58]}}]}, {"minimum_eV": 0.68, "height_A": -2.39, "nearest_neighbours_A": {"N": [2.46]}}, {"hop": "a copy of another by symmetry", "top_eV": 0.69, "images_height_A": [-2.39, -2.48, -3.29, -2.9, -2.89], "images_eV": [0.68, 0.69, 0.04, 0.0, 0.0], "images_cell_moment_muB": [1.0, 1.0, 3.0, 3.0, 3.0]}, {"minimum_eV": 0.0, "height_A": -2.89, "nearest_neighbours_A": {"H": [3.48, 3.48, 3.48, 3.5, 3.5, 3.5], "N": [4.12, 4.12, 4.13], "B": [4.13, 4.13, 4.13]}}], "crosses_this_far_from_the_axis_A": 0.8, "higher_paths_tops_eV": [2.14]}, "structures": {"about": "Cartesian positions in Å, from r²SCAN+rVV10, of the guest and of 24 of the sheet's atoms about its way.", "cell": [[14.996, 0.0, 0.0], [-7.498, 12.987, 0.0], [0.0, 0.0, 14.0]], "empty": ["B -1.25 3.62 0.00", "N 0.00 2.95 0.00", "B 2.51 -2.89 0.01", "N 2.56 -1.48 0.01", "B 2.53 1.46 0.01", "N 3.75 0.73 0.01", "B 1.25 3.62 0.00", "N 2.51 2.89 0.01", "B 3.76 -0.72 0.01", "N -3.75 0.73 -0.01", "B -2.51 -2.89 -0.01", "N -1.25 -3.62 -0.01", "B -3.76 -0.72 -0.01", "N -2.56 -1.48 -0.02", "B -2.53 1.46 -0.01", "N -2.51 2.89 0.00", "B 0.00 -2.92 0.00", "N 1.25 -3.62 0.00", "H 0.00 -1.73 -0.01", "H -1.69 -0.97 -0.02", "H -1.50 0.86 -0.01", "H 0.00 1.95 0.01", "H 1.50 0.86 0.01", "H 1.69 -0.97 0.02"], "landing_from_above": ["Bi -0.01 0.01 2.84", "B -1.25 3.62 -0.03", "N 0.00 2.95 -0.05", "B 2.51 -2.89 -0.02", "N 2.56 -1.48 -0.04", "B 2.53 1.46 -0.08", "N 3.75 0.73 -0.03", "B 1.25 3.62 -0.02", "N 2.51 2.89 -0.03", "B 3.76 -0.72 -0.02", "N -3.75 0.73 -0.03", "B -2.51 -2.89 -0.02", "N -1.25 -3.62 -0.03", "B -3.76 -0.72 -0.03", "N -2.56 -1.48 -0.05", "B -2.53 1.46 -0.09", "N -2.51 2.89 -0.03", "B 0.00 -2.92 -0.08", "N 1.25 -3.62 -0.03", "H 0.00 -1.73 -0.18", "H -1.69 -0.97 -0.08", "H -1.50 0.87 -0.19", "H 0.00 1.95 -0.08", "H 1.50 0.87 -0.18", "H 1.69 -0.97 -0.06"], "top_of_the_path": ["Bi -0.74 0.19 -0.43", "B -1.25 3.64 0.51", "N 0.02 3.02 0.76", "B 2.53 -2.90 -0.37", "N 2.56 -1.47 -0.31", "B 2.57 1.47 0.41", "N 3.76 0.73 0.12", "B 1.28 3.65 0.50", "N 2.54 2.91 0.43", "B 3.75 -0.72 -0.09", "N -3.75 0.70 0.12", "B -2.47 -2.91 -0.50", "N -1.23 -3.63 -0.56", "B -3.79 -0.67 -0.22", "N -2.53 -1.40 -0.70", "B -2.50 1.40 0.66", "N -2.48 2.90 0.46", "B 0.05 -3.05 -0.92", "N 1.28 -3.64 -0.50", "H 0.07 -2.12 -1.67", "H -2.51 -1.27 -1.72", "H -2.25 1.07 1.82", "H 0.02 2.11 1.19", "H 1.57 0.86 0.64", "H 1.68 -0.98 -0.37"]}, "run_times": ["relaxation with r²SCAN+rVV10 in our DFT code (2 atoms): 4 s on 8 vCPUs (AMD EPYC).", "starting structures, relaxed by the learned potential PET-MAD-S 1.6 (72 atoms): 82 s on 4 vCPUs (AMD EPYC).", "r²SCAN+rVV10 relaxations in our DFT code, with searches for lower electronic states, 20 runs (72 to 73 atoms): 33 to 502 s each on 16 vCPUs (AMD EPYC).", "a search for resting places and paths, by the learned potential PET-MAD-S 1.6 (73 atoms): 1,686 s on 8 vCPUs (Intel Xeon).", "r²SCAN+rVV10 climbing elastic band in our DFT code, with a search for lower electronic states at its top, 6 runs (73 atoms): 763 to 3,261 s each on 16 vCPUs (AMD EPYC).", "single points in our DFT code, with searches for lower electronic states, by r²SCAN+rVV10, rev-vdW-DF2, RPBE, 4 runs (1 to 73 atoms): 55 to 126 s each on 16 vCPUs (AMD EPYC).", "HSE06+rVV10 single point in our DFT code, started from r²SCAN+rVV10's, with searches for lower electronic states, 4 runs (1 to 73 atoms): 16 to 22 s each on one H200.", "single points in our DFT code, with searches for lower electronic states, by r²SCAN+rVV10 (72 atoms): 20 s on 16 vCPUs (AMD EPYC).", "r²SCAN+rVV10 relaxation of the solid metal in our DFT code (2 atoms): 11 s on 8 vCPUs (AMD EPYC)."]}